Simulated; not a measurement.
{"formula": "TlAgICl", "space_group": "P3m1", "property": "band gap", "method": {"name": "HSE06, without phonons or spin–orbit coupling, but for the values that name the coupling", "program": "dft", "known_error": "In our tests on ten halides of Tl or Pb, HSE06 without spin–orbit coupling missed the measured gap by 0.3 eV on average, either way."}, "notes": ["The change that spin–orbit coupling makes to the gap is from HSE06 made self-consistent with it.", "In our tests on five halides of Tl or Pb, HSE06's gap with the coupling was 0.4 to 1.0 eV narrower than the measured one."], "values": {"band_gap_eV": 3.14, "gap_type": "direct", "valence_top_at": "A", "conduction_bottom_at": "A", "least_direct_gap_eV": 3.14, "band_gap_with_spin_orbit_eV": 2.88, "gap_type_with_spin_orbit": "indirect, but nearly direct", "least_direct_gap_with_spin_orbit_eV": 2.89}, "structure": {"cell": {"a": 4.649, "c": 7.329}, "sites": [["Tl", "1a", 0, 0, 0], ["Ag", "1b", "1/3", "2/3", 0.4613], ["I", "1c", "2/3", "1/3", 0.3381], ["Cl", "1b", "1/3", "2/3", 0.8103]], "relaxed_in": "r²SCAN+rVV10", "starting_structure": "a calculated one from the Alexandria database"}, "ground_state": {"method": "r²SCAN+rVV10", "program": "dft", "energy_above_hull_meV_per_atom": 62, "band_gap_eV": 2.5, "band_gap_with_spin_orbit_eV": 2.26, "magnetic_order": "none"}, "run_times": {"this_property": ["HSE06 single point with band energies, 2 runs (4 atoms, bands at 2 k-points): 11 s (36 k-points) and 27 s (100 k-points) on 16 vCPUs (Intel Xeon).", "HSE06+SOC single point with band energies (4 atoms, 36 k-points, bands at 2 k-points): 1.7 min on 16 vCPUs (Intel Xeon).", "Together these used 37 vCPU-minutes."]}}